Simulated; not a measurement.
{"material": "amorphous Ge₃₁As₂₅Sb₁₃Te₃₁", "nominal_atomic_percent": {"As": 25.0, "Ge": 31.0, "Sb": 13.0, "Te": 31.0}, "how_its_cells_were_made": "A learned potential (a NEP) cooled 6 melts of about 100 atoms (starting temperature 1200 K) at 0.7 K/ps, under 0.3 GPa, and another, PET-MAD, annealed them. VASP, in r²SCAN+rVV10 without spin, then relaxed each glass's atoms and volume at 0 K. The melts were cooled under a load, which was chosen to bring six trial glasses near their measured densities. So fast a quench leaves more disorder than a real glass has, and the composition may really crystallise or unmix.", "cell": "Number 3 of 6. One cell's values scatter about the glass's.", "atoms_in_the_cell": {"As": 25, "Ge": 31, "Sb": 13, "Te": 31}, "structure": {"method": "A learned potential's quench, last relaxed in r²SCAN+rVV10 by our DFT code.", "cubic_cell_side_angstrom": 14.296, "positions_angstrom": {"As": [[12.4, 9.7, 12.7], [3.98, 10.34, 12.17], [7.89, 2.33, 2.8], [6.78, 13.25, 12.22], [6.83, 4.63, 3.1], [8.96, 1.23, 11.2], [7.47, 11.75, 10.4], [11.95, 12.2, 9.65], [12.73, 5.08, 8.42], [0.19, 7.05, 13.83], [6.25, 1.03, 4.11], [14.24, 11.3, 9.61], [10.1, 12.88, 13.14], [8.62, 4.96, 9.7], [4.13, 1.45, 2.95], [5.59, 0.2, 8.78], [7.31, 5.64, 0.89], [0.05, 3.2, 8.11], [12.98, 5.67, 10.8], [11.28, 4.53, 1.36], [1.09, 5.47, 11.27], [10.62, 11.55, 0.81], [4.24, 10.37, 8.48], [6.72, 9.07, 3.42], [5.36, 6.62, 8.23]], "Ge": [[1.79, 6.82, 1.33], [5.11, 6.4, 0.09], [4.79, 14.1, 11.12], [5.68, 10.02, 10.41], [12.26, 3.59, 11.91], [5.35, 12.31, 7.48], [7.66, 1.74, 9.02], [5.24, 8.72, 6.96], [4.48, 3.87, 3.17], [8.61, 7.04, 10.98], [11.06, 2.11, 10.35], [9.34, 12.69, 2.7], [9.31, 7.65, 6.66], [7.63, 5.91, 7.59], [6.26, 7.6, 10.35], [4.94, 7.3, 3.49], [5.62, 11.54, 13.49], [1.71, 4.72, 9.01], [12.84, 12.54, 1.2], [13.15, 2.93, 1.35], [10.59, 3.85, 8.68], [12.17, 12.08, 12.07], [12.33, 6.77, 0.76], [13.78, 0.83, 6.03], [12.56, 0.55, 2.03], [10.51, 3.21, 4.12], [9.68, 2.91, 6.52], [4.87, 0.97, 0.59], [7.37, 9.04, 5.77], [10.4, 4.39, 13.33], [9.08, 10.51, 11.82]], "Sb": [[1.64, 8.01, 10.48], [0.72, 3.42, 3.27], [12.52, 8.17, 3.13], [13.15, 8.9, 10.22], [3.98, 1.75, 7.02], [0.56, 9.77, 13.71], [12.42, 0.4, 8.86], [0.69, 10.53, 7.12], [11.17, 10.88, 6.47], [8.62, 7.79, 2.1], [6.36, 12.63, 3.61], [0.62, 1.28, 10.05], [8.04, 3.48, 12.22]], "Te": [[3.27, 4.56, 0.86], [2.82, 12.41, 11.1], [10.4, 7.06, 13.14], [0.06, 10.51, 2.17], [13.47, 12.29, 5.48], [12.97, 3.8, 5.16], [10.9, 0.25, 4.04], [3.91, 8.51, 1.2], [3.45, 8.84, 5.08], [3.99, 1.91, 12.5], [7.14, 3.67, 6.33], [4.64, 6.1, 11.87], [10.85, 0.94, 14.18], [14.25, 13.1, 13.32], [10.2, 10.36, 3.88], [7.5, 1.25, 0.45], [0.68, 6.76, 3.66], [0.03, 2.9, 13.34], [0.81, 0.59, 3.6], [9.48, 9.01, 9.48], [12.89, 8.63, 6.69], [1.73, 14.3, 7.73], [7.35, 9.6, 13.82], [10.0, 6.38, 4.25], [9.2, 0.43, 7.25], [4.29, 12.69, 1.14], [3.95, 3.4, 9.32], [7.66, 11.68, 6.31], [1.76, 7.04, 7.79], [3.94, 12.85, 5.35], [3.48, 4.59, 5.42]]}}, "density": {"method": "The volume that VASP's r²SCAN+rVV10 gave after the learned potential's quench.", "known_error": "It was about 4% under the measured density in 32 chalcogenide glasses and films.", "g_per_cm3": 5.49}, "thermal_conductivity": {"method": "Calculated by the harmonic theory of Allen and Feldman, in r²SCAN+rVV10 without spin, by our plane-wave PAW DFT code. That relaxed the cell's atoms again at its volume, to 0.003 eV/Å, and found its force constants by perturbation theory, at 300 eV and Γ. They were interpolated to 4×4×4 wavevectors. The long-ranged forces of the Born charges are left out in this cell, where the filled and empty levels at that k-point, which may be a defect's, lie within 0.5 eV, and the levels there are smeared by 0.05 eV. A mode's diffusivity sums its couplings to the others by the heat flux, and we gave that sum's delta function a Gaussian's standard deviation of 0.38 meV, which is four spacings of the lower half of the modes. The modes have Bose–Einstein statistics, and the structure is frozen at every temperature. Anharmonicity, the long free paths of sound waves, any electrons' heat and a film's interfaces are left out.", "known_error": "It usually reads low, and it failed its check on changes. For about 35 chalcogenide glasses and films at room temperature, it gave a median of about 0.75 of the measured value, and 0.6 to 1.15 for eight in ten. Most bulk selenides read about 0.7, as did Ge₂Sb₂Te₅, the best-measured film, while one laboratory's films and two Te-rich glasses mostly read high. It followed the changes among bulk Ge–Ga–Se glasses, but among like tellurides it did worse than assuming none. Other temperatures are unchecked, and many such glasses soften or crystallise below 600 K.", "at_300_k_w_per_m_k": 0.154, "along_x_y_and_z_at_300_k_w_per_m_k": [0.12, 0.17, 0.17], "by_temperature_w_per_m_k": {"100 K": 0.142, "150 K": 0.149, "200 K": 0.152, "250 K": 0.153, "300 K": 0.154, "400 K": 0.154, "500 K": 0.155, "600 K": 0.155}}, "run_times": ["r²SCAN+rVV10 relaxation, perturbation theory and Allen–Feldman sums in our DFT code (100 atoms): 988 s on 16 vCPUs (AMD EPYC)."]}